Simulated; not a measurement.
{"formula": "Ga2GeTe4", "space_group": "I-4", "property": "effective masses", "method": {"name": "r²SCAN+rVV10 without spin–orbit coupling or phonons, as the bare bands' conductivity masses, averaged over each edge's carriers at 300 K", "program": "The DFT code and BoltzTraP2 26.3.1"}, "notes": ["A carrier's mass is the harmonic mean over directions.", "The distance to the next band is the least at one k-point, among the states within 0.1 eV of the edge.", "Coordinates of k are in the reciprocal axes of the conventional cell."], "caution": "Some of these results are doubtful; see the notes after them.", "structure": {"cell": {"a": 6.429, "c": 11.164}, "sites": [["Ga", "2a", 0, 0, 0], ["Ga", "2c", 0, 0.5, 0.25], ["Ge", "2b", 0, 0, 0.5], ["Te", "8g", 0.2245, 0.2378, 0.8591]], "relaxed_in": "r²SCAN+rVV10", "starting_structure": "a calculated one from the Open Quantum Materials Database"}, "values": {"electron_mass_mₑ": 0.43, "electron_masses_by_direction_mₑ": {"in the ab plane": 0.34, "along c": 0.92}, "electron_density_of_states_mass_mₑ": 0.47, "effective_density_of_conduction_states_at_300_K_per_cm3": 8e+18, "conduction_bottom_at": "zone-boundary point k = (0, 0, 1)", "distance_to_the_next_conduction_band_eV": 0.48, "hole_mass_mₑ": 0.51, "hole_masses_by_direction_mₑ": {"in the ab plane": 0.37, "along c": 2.7}, "hole_density_of_states_mass_mₑ": 1.7, "effective_density_of_valence_states_at_300_K_per_cm3": 5.8e+19, "valence_top_at": "zone-boundary point k = (0.5, 0, 0.5)", "distance_to_the_next_valence_band_eV": 1.38}, "ground_state": {"method": "r²SCAN+rVV10", "program": "dft", "energy_above_hull_meV_per_atom": 109, "magnetic_order": "none"}, "notes_on_the_results": {"notes": ["The gap of these bands, 0.28 eV, is well under HSE06's with spin–orbit coupling, 0.59, so their edges may be other states than the real ones, or have other shapes.", "The remaining notes are on the crystal's structure and ground state.", "In r²SCAN+rVV10, a gap as narrow as this crystal's is often half the real one, or less."], "on_the_method": {"known_error": "These bands' gap is far from HSE06's, which our tests don't cover, and a light band's mass can then be off by a factor of two or more."}}, "run_times": {"this_property": ["r²SCAN+rVV10 single point with band energies (7 atoms, 5×5×5 k-mesh, bands at 39 k-points): 16 s on 4 vCPUs (AMD EPYC).", "r²SCAN+rVV10 single point with band energies, 5 runs (7 atoms, 5×5×5 k-mesh): from 11 s (bands at 264 k-points) to 20 s (bands at 272 k-points) on 16 vCPUs (AMD EPYC), summing to 72 s.", "BoltzTraP2, band interpolation and Boltzmann transport (7 atoms, 2 bands, 795 irreducible k-points): 30 s on 4 vCPUs (AMD EPYC).", "Together these used 22 vCPU-minutes."]}}